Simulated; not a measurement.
{"formula": "Nb2MoMn", "space_group": "Fm-3m", "property": "optical response and colour of a metal", "method": {"name": "r²SCAN", "program": "dft", "known_error": "In our tests on 21 metals, its reflectance near 633 nm missed the measured one by 4 percentage points in the median, but by 19 to 28 in copper, TiN and AuAl₂, and in an earlier test by 38 in VN."}, "notes": ["The spectrum is that of independent particles, without local fields or spin–orbit coupling. The free electrons' damping isn't calculated, but taken as 0.1 eV. The transitions between bands are smeared by 0.1 eV, and their lifetimes, which would smooth peaks and dips, are left out.", "A reflectance is a flat surface's at normal incidence, and the colour is that of its mirror reflection in daylight. They and ε are means over polarisations. The film is free-standing and has that mean ε, and the sunlight is AM1.5G. The sphere is far smaller than the wavelength, and a value for a range is a mean over photon energy. The dip is the lowest clear local minimum from 390 to 750 nm, and its place is only rough.", "These are the figures of the magnetic order that is given, and can change much with that order. The plasma energy and colour can be far off if the moments are false.", "The lowest plasmon is taken as the first energy at which ε₁ rises through zero with an ε₂ under 2, or under 5 if that zero is sharp. The strongest peak of energy loss can lie far higher. Over 8 eV ε₁ often grazes zero, so the plasmon can be many eV wide, and another zero could have counted. Its energy hasn't been tested against measurement.", "The remaining notes are on the crystal's structure and ground state.", "r²SCAN can give a metal moments that are too large, or that the real one lacks, and can choose the wrong order."], "values": {"unscreened_plasma_energy_of_free_electrons_eV": 5.8, "lowest_plasmon_eV": 11.15, "interband_onset_eV": null, "reflectance_percent": {"450 nm": 60, "550 nm": 59, "633 nm": 56, "650 nm": 55}, "permittivity_at_633_nm": {"ε1": 8.5, "ε2": 28}, "dip_in_reflectance": {"wavelength_nm": 660, "reflectance_percent": 55}, "interband_ε2": {"0.5 eV": 65, "0.75 eV": 54, "1 eV": 42, "1.25 eV": 38, "1.5 eV": 32, "2 eV": 29, "3 eV": 25, "5 eV": 16}, "colour_CIELAB": {"L*": 81, "a*": -3, "b*": -1, "C*": 3}, "sunlight_absorbed_by_an_opaque_piece_percent": 37, "daylight_through_a_10_nm_film_percent": 13, "absorption_of_a_small_sphere_in_water_um2_per_um3": {"400 to 700 nm": 8.4, "700 to 1350 nm": 4.1}, "mean_interband_ε2_from_800_to_2500_nm": 45}, "structure": {"cell": {"a": 6.307}, "sites": [["Nb", "8c", 0.25, 0.25, 0.25], ["Mo", "4a", 0, 0, 0], ["Mn", "4b", 0.5, 0.5, 0.5]], "relaxed_in": "r²SCAN", "starting_structure": "a calculated one from the Alexandria database"}, "ground_state": {"method": "r²SCAN", "program": "dft", "energy_above_hull_meV_per_atom": 72, "magnetic_order": "ferromagnetic"}, "notes_on_the_results": {"notes": ["The mean ε₁ first rises through zero at 1.56 eV, but with an ε₂ of 32 that is too damped to count as a plasmon. The lowest zero that is sharp, or has little loss, is the plasmon at 11.15 eV.", "Up to 8 eV, the mean ε₂ of the transitions between bands has local peaks of 67 at 0.5 eV and 36 at 2.4 eV. It is already over 1 at 0.3 eV, the lowest energy that is looked at, so no onset is given. A clear window, in which it stays under 1 just above the plasmon, is looked for only where the plasmon lies under 5 eV.", "The absorption of a small sphere of it in water has no strong, clear peak between 0.5 and 5 eV, but rises to 29 μm² per μm³ by 5 eV. The sphere's plasmon needs ε₁ near −3.5 and a small ε₂."]}, "run_times": {"this_property": ["r²SCAN single point with independent-particle optics (4 atoms, 15×15×15 k-mesh, 68 bands, k·p interpolation between the k-points, spin-polarised): 65 s on 4 vCPUs (AMD EPYC)."]}}